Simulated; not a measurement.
{"series": "Core levels of the products of the adsorption of trimethylsilyl compounds, Me3SiX, on bare hexagonal La₂O₃(0001)", "what_changes": "the group X", "about": "These values are gathered from the members' own records, and the series may have further members that aren't given here. A pair of members is compared in the methods that have both. The methods disagree on it if two put it in opposite orders, each by more than any stated margin, and it's otherwise too close to tell if one is within that margin. Signs are counted likewise. A percentage is null where the mean size is within the margin. Agreement between methods doesn't show that they're right.", "quantities": [{"quantity": "Si 2p3/2 binding energy from the clean face's vacuum level, in eV", "methods_and_checks": ["Plane-wave PAW DFT in VASP 6.6.1, as the difference of total energies with and without a core hole, corrected on a surface for the hole's periodic images. Each functional takes the same structure, which r²SCAN+rVV10 in our DFT code relaxed, mostly from a learned potential's proposal. Each element's binding energies are tied to one measured line, so the functionals' agreement on their size shows little, and it's their changes between members that test them. The runs have a frozen core, and on our test molecules r²SCAN's 2p shifts of Al, Si, P and S were on average 6 to 7% larger than all-electron PySCF's, by up to 0.6 eV, and some metals' were off by as large a share or more. A small shift whose initial- and final-state parts nearly cancel can be off by a larger one. A member with unlike atoms of an element gives the sort that its note names. Unless the quantity names an element, that atom can be of another element from one member to the next, as the one that binds comes first. Outside metals each face has its own zero, its vacuum level, so a change of binding energy between faces includes that of their potentials, and spectra wouldn't show it as it stands. Members can differ in their site and coverage, and their own records have the known errors."], "members": [{"member": "SiHMe3", "note": "2p3/2 of Si in C3H9Si, bonded to 3 C, and to O of the surface; its own record has a doubt; its sort is unchecked against measurements. Its energy was slow to settle, as La₂O₃'s is without a hole too.", "r²SCAN": 105.43, "HSE06": 105.49, "PBEsol": 105.36}, {"member": "SiMe3Cl", "note": "2p3/2 of Si in C3H9Si, bonded to 3 C, and to O of the surface; its own record has a doubt; its sort is unchecked against measurements. Its energy was slow to settle, as La₂O₃'s is without a hole too.", "r²SCAN": 105.5, "HSE06": 105.56, "PBEsol": 105.42}], "agreement": {"margin": 0.1, "all methods": {"on_each_member's_sign": {"agree": 2, "disagree": 0}, "on_each_pair's_order": {"agree": 0, "disagree": 0, "too_close_to_tell": 1}}, "HSE06 against r²SCAN": {"on_each_member's_sign": {"agree": 2, "disagree": 0}, "on_each_pair's_order": {"agree": 0, "disagree": 0, "too_close_to_tell": 1}, "mean_difference": 0.06, "mean_absolute_difference_as_percent_of_the_mean_size": 0.1, "mean_absolute_difference_in_changes_between_members_as_percent_of_their_mean_size": null}, "PBEsol against r²SCAN": {"on_each_member's_sign": {"agree": 2, "disagree": 0}, "on_each_pair's_order": {"agree": 0, "disagree": 0, "too_close_to_tell": 1}, "mean_difference": -0.075, "mean_absolute_difference_as_percent_of_the_mean_size": 0.1, "mean_absolute_difference_in_changes_between_members_as_percent_of_their_mean_size": null}}}, {"quantity": "shift of the named atom's line from the free molecule's, in eV", "methods_and_checks": ["Plane-wave PAW DFT in VASP 6.6.1, as the difference of total energies with and without a core hole, corrected on a surface for the hole's periodic images. Each functional takes the same structure, which r²SCAN+rVV10 in our DFT code relaxed, mostly from a learned potential's proposal. Each element's binding energies are tied to one measured line, so the functionals' agreement on their size shows little, and it's their changes between members that test them. The runs have a frozen core, and on our test molecules r²SCAN's 2p shifts of Al, Si, P and S were on average 6 to 7% larger than all-electron PySCF's, by up to 0.6 eV, and some metals' were off by as large a share or more. A small shift whose initial- and final-state parts nearly cancel can be off by a larger one. A member with unlike atoms of an element gives the sort that its note names. Unless the quantity names an element, that atom can be of another element from one member to the next, as the one that binds comes first. Outside metals each face has its own zero, its vacuum level, so a change of binding energy between faces includes that of their potentials, and spectra wouldn't show it as it stands. Members can differ in their site and coverage, and their own records have the known errors."], "members": [{"member": "SiHMe3", "note": "2p3/2 of Si in C3H9Si, bonded to 3 C, and to O of the surface; counted from free SiHMe3's Si bonded to H and 3 C; its own record has a doubt; its sort is unchecked against measurements. Its energy was slow to settle, as La₂O₃'s is without a hole too.", "r²SCAN": -0.54, "HSE06": -0.5, "PBEsol": -0.63}, {"member": "SiMe3Cl", "note": "2p3/2 of Si in C3H9Si, bonded to 3 C, and to O of the surface; counted from free SiMe3Cl's Si bonded to 3 C and Cl; its own record has a doubt; its sort is unchecked against measurements. Its energy was slow to settle, as La₂O₃'s is without a hole too.", "r²SCAN": -1.42, "HSE06": -1.39, "PBEsol": -1.47}], "agreement": {"margin": 0.1, "all methods": {"on_each_member's_sign": {"agree": 2, "disagree": 0}, "on_each_pair's_order": {"agree": 1, "disagree": 0}}, "HSE06 against r²SCAN": {"on_each_member's_sign": {"agree": 2, "disagree": 0}, "on_each_pair's_order": {"agree": 1, "disagree": 0}, "mean_difference": 0.035, "mean_absolute_difference_as_percent_of_the_mean_size": 3.6, "mean_absolute_difference_in_changes_between_members_as_percent_of_their_mean_size": 1.1}, "PBEsol against r²SCAN": {"on_each_member's_sign": {"agree": 2, "disagree": 0}, "on_each_pair's_order": {"agree": 1, "disagree": 0}, "mean_difference": -0.07, "mean_absolute_difference_as_percent_of_the_mean_size": 7.1, "mean_absolute_difference_in_changes_between_members_as_percent_of_their_mean_size": 4.5}}}, {"quantity": "C 1s binding energy from the clean face's vacuum level, in eV", "methods_and_checks": ["Plane-wave PAW DFT in VASP 6.6.1, as the difference of total energies with and without a core hole, corrected on a surface for the hole's periodic images. Each functional takes the same structure, which r²SCAN+rVV10 in our DFT code relaxed, mostly from a learned potential's proposal. Each element's binding energies are tied to one measured line, so the functionals' agreement on their size shows little, and it's their changes between members that test them. The runs have a frozen core, and on our test molecules r²SCAN's 2p shifts of Al, Si, P and S were on average 6 to 7% larger than all-electron PySCF's, by up to 0.6 eV, and some metals' were off by as large a share or more. A small shift whose initial- and final-state parts nearly cancel can be off by a larger one. A member with unlike atoms of an element gives the sort that its note names. Unless the quantity names an element, that atom can be of another element from one member to the next, as the one that binds comes first. Outside metals each face has its own zero, its vacuum level, so a change of binding energy between faces includes that of their potentials, and spectra wouldn't show it as it stands. Members can differ in their site and coverage, and their own records have the known errors."], "members": [{"member": "SiHMe3", "note": "1s of C in C3H9Si, bonded to 3 H and Si; its own record has a doubt; its sort is unchecked against measurements. Its energy was slow to settle, as La₂O₃'s is without a hole too.", "r²SCAN": 288.92, "HSE06": 288.98, "PBEsol": 288.91}, {"member": "SiMe3Cl", "note": "1s of C in C3H9Si, bonded to 3 H and Si; its own record has a doubt; its sort is unchecked against measurements. Its energy was slow to settle, as La₂O₃'s is without a hole too.", "r²SCAN": 288.98, "HSE06": 289.04, "PBEsol": 288.97}], "agreement": {"margin": 0.1, "all methods": {"on_each_member's_sign": {"agree": 2, "disagree": 0}, "on_each_pair's_order": {"agree": 0, "disagree": 0, "too_close_to_tell": 1}}, "HSE06 against r²SCAN": {"on_each_member's_sign": {"agree": 2, "disagree": 0}, "on_each_pair's_order": {"agree": 0, "disagree": 0, "too_close_to_tell": 1}, "mean_difference": 0.06, "mean_absolute_difference_as_percent_of_the_mean_size": 0.0, "mean_absolute_difference_in_changes_between_members_as_percent_of_their_mean_size": null}, "PBEsol against r²SCAN": {"on_each_member's_sign": {"agree": 2, "disagree": 0}, "on_each_pair's_order": {"agree": 0, "disagree": 0, "too_close_to_tell": 1}, "mean_difference": -0.01, "mean_absolute_difference_as_percent_of_the_mean_size": 0.0, "mean_absolute_difference_in_changes_between_members_as_percent_of_their_mean_size": null}}}, {"quantity": "shift from the substrate's own line, of a surface atom that the species has changed, in eV", "methods_and_checks": ["Plane-wave PAW DFT in VASP 6.6.1, as the difference of total energies with and without a core hole, corrected on a surface for the hole's periodic images. Each functional takes the same structure, which r²SCAN+rVV10 in our DFT code relaxed, mostly from a learned potential's proposal. Each element's binding energies are tied to one measured line, so the functionals' agreement on their size shows little, and it's their changes between members that test them. The runs have a frozen core, and on our test molecules r²SCAN's 2p shifts of Al, Si, P and S were on average 6 to 7% larger than all-electron PySCF's, by up to 0.6 eV, and some metals' were off by as large a share or more. A small shift whose initial- and final-state parts nearly cancel can be off by a larger one. A member with unlike atoms of an element gives the sort that its note names. Unless the quantity names an element, that atom can be of another element from one member to the next, as the one that binds comes first. Outside metals each face has its own zero, its vacuum level, so a change of binding energy between faces includes that of their potentials, and spectra wouldn't show it as it stands. Members can differ in their site and coverage, and their own records have the known errors."], "members": [{"member": "SiHMe3", "note": "1s of surface O bonded to 3 La, and to Si of the species; its own record has a doubt; its sort is unchecked against measurements. Its energy was slow to settle, as La₂O₃'s is without a hole too.", "r²SCAN": 1.96, "HSE06": 2.02, "PBEsol": 1.78}, {"member": "SiMe3Cl", "note": "1s of surface O bonded to 3 La, and to Si of the species; its own record has a doubt; its sort is unchecked against measurements. Its energy was slow to settle, as La₂O₃'s is without a hole too.", "r²SCAN": 2.09, "HSE06": 2.16, "PBEsol": 1.88}], "agreement": {"margin": 0.1, "all methods": {"on_each_member's_sign": {"agree": 2, "disagree": 0}, "on_each_pair's_order": {"agree": 0, "disagree": 0, "too_close_to_tell": 1}}, "HSE06 against r²SCAN": {"on_each_member's_sign": {"agree": 2, "disagree": 0}, "on_each_pair's_order": {"agree": 1, "disagree": 0}, "mean_difference": 0.065, "mean_absolute_difference_as_percent_of_the_mean_size": 3.2, "mean_absolute_difference_in_changes_between_members_as_percent_of_their_mean_size": 7.7}, "PBEsol against r²SCAN": {"on_each_member's_sign": {"agree": 2, "disagree": 0}, "on_each_pair's_order": {"agree": 0, "disagree": 0, "too_close_to_tell": 1}, "mean_difference": -0.195, "mean_absolute_difference_as_percent_of_the_mean_size": 9.6, "mean_absolute_difference_in_changes_between_members_as_percent_of_their_mean_size": 23.1}}}]}